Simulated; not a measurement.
{"formula": "Sr2PdZrO6", "space_group": "P2_1/c", "property": "a calculation that gave no result", "of": {"calculation": "a search for hops in a learned potential", "settings": {"ion": "O", "by": "interstitial"}}, "method": {"name": "a search for hops in a learned potential, for the crystal as relaxed in r²SCAN", "program": "UPET 0.3.1, and the DFT code"}, "notes": ["The remaining notes are on the crystal's structure and ground state.", "In our tests on compounds of Rh, Ir, Pd, Pt or Au with oxygen or a halogen, the gap in r²SCAN was typically 30 to 50% narrower than HSE06's, which may itself be too wide."], "structure": {"cell": {"a": 5.691, "b": 5.667, "c": 9.826, "beta": 125.28}, "sites": [["Sr", "4e", 0.2454, 0.0191, 0.7489], ["Pd", "2a", 0, 0, 0], ["Zr", "2d", 0.5, 0, 0.5], ["O", "4e", 0.1907, 0.2287, 0.4712], ["O", "4e", 0.2407, 0.7202, 0.4704], ["O", "4e", 0.3012, 0.0067, 0.2453]], "relaxed_in": "r²SCAN", "starting_structure": "a calculated one from the Alexandria database"}, "ground_state": {"method": "r²SCAN", "program": "dft", "energy_above_hull_meV_per_atom": 0, "magnetic_order": "none"}, "notes_on_the_results": {"notes": ["No barrier is given for interstitial O, since the search in the learned potential failed to reach the saddle of a hop that may decide the barrier, and a second search, in PET-OMat, gave no sound path either. So DFT had no sound path to calculate. The search ran in the learned potential PET-MAD, in a supercell of 80 atoms that repeats every 11.3 Å, with the crystal's lattice held. The interstitial and its saddles were then relaxed again in a cell of 320 atoms (16.1 Å), whose energies are given. The potential has no notion of charge. The interstitial can rest in several forms. Form A is at (0.46, 0.14, 0.29), with 1 Zr at 2.10 Å and 1 O at 1.44 Å. Form B, which is 0.02 eV higher, is at (0.57, 0.15, 0.01), with 1 Zr at 2.09 Å and 1 O at 1.44 Å. Form C, which is 0.32 eV higher, is a pair of O atoms 2.47 Å apart that share one O2 site. Form D, which is 0.37 eV higher, is a pair of O atoms 2.46 Å apart that share one O1 site. Form E, which is 0.07 eV higher, is at (0.83, 0.28, 0.15), with 1 Zr at 2.10 Å and 1 O at 1.44 Å. Form F, which is 0.38 eV higher, is a pair of O atoms 2.47 Å apart that share one O3 site. Form H, which is 0.07 eV higher, is at (0.55, 0.36, 0.21), with 1 Zr at 2.10 Å and 1 O at 1.43 Å. Form G is 0.39 eV higher. Energies are counted from the interstitial's lowest form. The interstitial's lowest hops are one from form E to form D, in which 3 atoms move, but not in step, by 1.46, 1.02 and 0.92 Å, with its saddle at 0.83 eV; one from form B to form C, of 0.81 Å, at 0.89 eV; one from form E to form F, in which 3 atoms move together, by 1.47, 1.02 and 0.86 Å, at 0.90 eV; one from form A to form E, in which 2 atoms move together, by 2.09 and 1.04 Å, at 0.97 eV; one from form E to form H, in which 2 atoms move together, by 2.09 and 1.06 Å, at 0.97 eV. Of 40 candidate hops, 8 were followed to a saddle. As the potential relaxes them, without DFT, the hops that it followed to a saddle cross the crystal in the (1 0 −2) plane at 2.57 eV, which is at best an upper limit. That figure doesn't count as a value. Halfway along, and roughly relaxed by the potential in the smaller cell, 5 hops whose saddles weren't reached lie at 0.13 eV, 0.26 eV, 0.40 eV, 0.62 eV and 0.67 eV. The search broke down there, so that is no result. 4 of their bands had their highest images at 5.43 eV, 50.21 eV, 31.14 eV and 36.37 eV when given up, which is no result either. The search was then repeated with PET-OMat as the potential. As the potential relaxes them, without DFT, the hops that it followed to a saddle cross the crystal along b at 2.12 eV, which is at best an upper limit. That figure doesn't count as a value. Halfway along, and roughly relaxed by the potential in the smaller cell, 5 hops whose saddles weren't reached lie at 0.26 eV, 0.41 eV, 0.53 eV, 0.65 eV and 0.65 eV. The search broke down there, so that is no result. 3 of their bands had their highest images at 11.41 eV, 20.84 eV and 4.26 eV when given up, which is no result either. Every barrier, place, length and energy here, but the perfect crystal's, comes from structures that the learned potential relaxed and DFT didn't. Fixed settings of the search for hops, unless a run says otherwise: BFGS relaxes the defect's forms to 0.015 eV/Å or for 150 steps, whichever comes first. Each hop is first relaxed halfway along, in up to 5 of the roomiest ways past the atoms in between. Only hops that may bear on a barrier, and a few more, get a band, by one of those ways. Another way gets one only if its middle lies below that band's top, so a lower way can be missed. A band starts with 5 to 9 images between its ends, and has springs of 1 eV/Å² and the improved tangent. FIRE moves it to 0.3 eV/Å or for 25 steps, and then, with its top image climbing and looser limits for the others, to 0.04 eV/Å or for 80 steps. A band that passes a resting place is split there. A top image that hasn't settled is then moved on its own, by BFGS. A hop is given up if its ends relax to other places, if over 0.12 eV/Å is left on its top image, or if an atom jumps over 2.2 Å between images. In a larger cell BFGS relaxes each form and saddle to 0.01 eV/Å or for 110 steps, with a saddle kept from moving along its unstable mode, or along its band if none is found. It counts as lost there if its fastest atom's distance to one of its 4 nearest neighbours changes by over 0.3 Å. Any band still running 120 minutes into the search is stopped, and so is any relaxation at 180 minutes. Fixed settings of the denser bands in PET-MAD: up to 12 hops that still have no saddle, and may decide the easiest path or the barrier that was asked for, get such bands from two starts, and keep the lower. Those have 7 to 35 images between their ends, whatever number the run has set, and springs of 5 eV/Å². FIRE moves them whole for up to 250 steps, and only then do their top images climb, by BFGS. They are given up 220 minutes into the search, and in this potential the search's other two limits on time are 180 minutes longer than usual. Within one search, any second potential only recalculates the energies, with no atom moved, and its figures aren't given here."]}, "run_times": {"this_calculation": ["The learned potential PET-MAD, relaxations and nudged elastic bands for an interstitial's hops, then single points of the smaller cell in PET-OMat (81 atoms, at least 8 paths, minima and saddles relaxed again with 321 atoms): 3.8 h on 16 vCPUs (AMD EPYC).", "The learned potential PET-OMat, relaxations and nudged elastic bands for an interstitial's hops, then single points of the smaller cell in PET-MAD (81 atoms, at least 17 paths, minima and saddles relaxed again with 321 atoms): 3.8 h on 16 vCPUs (Intel Xeon).", "Together these used 122 vCPU-hours."]}}